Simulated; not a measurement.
{"formula": "Ca3O2(SO4)", "space_group": "Cmc2_1", "property": "Bader charges", "method": {"name": "r²SCAN, with Bader's analysis of the density", "program": "our DFT code", "known_error": "In our tests on over 100 crystals, our DFT code's and VASP's mean charges of an element differed by 0.01 e in the median, and by about 0.3 e at most, in perchlorates, where our DFT code's match a calculation with all the electrons."}, "notes": ["A Bader charge is not an oxidation state: in a salt it's usually smaller, and in an alloy it also counts how the atoms share the space.", "Our own script averages the atoms' charges, and gives any maximum of the density on a bond between two like atoms of a non-metal or metalloid to those atoms.", "The remaining notes are on the crystal's structure and ground state.", "The gap in r²SCAN is typically 20 to 30% too narrow, by our tests."], "structure": {"cell": {"a": 9.112, "b": 11.026, "c": 5.802}, "sites": [["Ca", "4a", 0, 0.0801, 0], ["Ca", "8b", 0.2162, 0.3997, 0.0123], ["S", "4a", 0, 0.3278, 0.5385], ["O", "4a", 0, 0.2912, 0.7887], ["O", "4a", 0, 0.4622, 0.5261], ["O", "8b", 0.1327, 0.28, 0.4233], ["O", "8b", 0.1637, 0.0045, 0.255]], "relaxed_in": "r²SCAN", "starting_structure": "a calculated one from the Alexandria database"}, "values": {"mean_charges_e": {"Ca": 1.57, "S": 4.06, "O": -1.46}, "mean_basin_volumes_Å3": {"Ca": 13.2, "S": 3.6, "O": 17.1}}, "ground_state": {"method": "r²SCAN", "program": "our DFT code", "energy_above_hull_meV_per_atom": 124, "magnetic_order": "none"}, "run_times": {"this_property": ["Our DFT code, r²SCAN single point with Bader charges (20 atoms, 128 k-points): 49 s on 4 vCPUs (AMD EPYC)."]}}